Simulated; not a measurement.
{"formula": "CaLa3Y2Te6", "space_group": "C2/m", "property": "Bader charges", "method": {"name": "r²SCAN+rVV10, with Bader's analysis of the density", "program": "our DFT code", "known_error": "In our tests on over 100 crystals, our DFT code's and VASP's mean charges of an element differed by 0.01 e in the median, and by about 0.3 e at most, in perchlorates, where our DFT code's match a calculation with all the electrons."}, "notes": ["Sites are numbered by element in the order of the structure's list, and are given only where an element's atoms differ by 0.05 e or more.", "A Bader charge is not an oxidation state: in a salt it's usually smaller, and in an alloy it also counts how the atoms share the space.", "Our own script averages the atoms' charges, and gives any maximum of the density on a bond between two like atoms of a non-metal or metalloid to those atoms.", "Electrons between the atoms, as in an electride, count as an atom's unless the density has a maximum there.", "The values leave out spin–orbit coupling."], "values": {"mean_charges_e": {"Ca": 1.41, "La": 1.47, "Y": 1.68, "Te": -1.53}, "charges_of_unlike_sites_e": {"Te1": -1.51, "Te2": -1.59, "Te3": -1.48}, "mean_basin_volumes_Å3": {"Ca": 14.3, "La": 24.9, "Y": 17.5, "Te": 42.6}}, "structure": {"cell": {"a": 19.559, "b": 4.451, "c": 8.994, "beta": 104.07}, "sites": [["Ca", "2a", 0, 0, 0], ["La", "2c", 0, 0, 0.5], ["La", "4i", 0.3332, 0, 0.1695], ["Y", "4i", 0.3308, 0, 0.6617], ["Te", "4i", 0.1635, 0, 0.0931], ["Te", "4i", 0.1693, 0, 0.5739], ["Te", "4i", 0.4951, 0, 0.7569]], "relaxed_in": "r²SCAN+rVV10", "starting_structure": "a calculated one from the Alexandria database"}, "ground_state": {"method": "r²SCAN+rVV10", "program": "our DFT code", "energy_above_hull_meV_per_atom": 22, "magnetic_order": "none"}, "run_times": {"this_property": ["Our DFT code, r²SCAN+rVV10 single point with Bader charges (12 atoms, 270 k-points): 29 s on 16 vCPUs (AMD EPYC)."]}}